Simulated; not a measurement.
{"step": "HN(CH3)2* → N(CH3)2* + H*", "face": "Ir(111)", "about": "Part of a network of reactions for the thermal atomic layer deposition of Ir on itself. The slab was cut from the crystal at rev-vdW-DF2's lattice (a = 3.859 Å), and is 11.1 Å thick, with its lowest 67% of atoms held. In rev-vdW-DF2's tests of this slab with Cl, CO and an adatom, a finer k-mesh than the energies' moved an energy of adsorption by up to 0.02 eV (1.0%), a wider cell (where the site was the same) by 0.05 eV (2.3%), and more held layers by 0.06 eV (2.9%), where the percentages are of those energies' mean size.", "method": "Plane-wave PAW DFT in our DFT code. rev-vdW-DF2 made the structures and vibrations, from starts that learned potentials proposed, and r²SCAN+rVV10, optB88-vdW and RPBE are single points on those structures. optB88-vdW is close kin to rev-vdW-DF2, so their agreement shows little, and RPBE has no dispersion, so it binds large fragments too weakly. A star marks what is adsorbed. Each fragment is alone in its cell on a clean face, where a film that grows is crowded and rough. Energies are electronic, with no zero-point energy unless they say so. The slab is Ir96, with its lowest 64 atoms held, in a cell of 1.03 nm² by 27.5 Å, with a dipole correction. Its k-mesh is 2×2 shifted for structures and 3×3 shifted for energies, which are extrapolated from a Gaussian smearing of 0.2 eV. Each energy had a search for lower electronic states. rev-vdW-DF2's also tested for a magnet, and the other methods have spin only where it found one. Wavenumbers are with the slab held still, so by the reduced mass the stretch of a bond to one of its atoms is too low, by up to about half where that atom is much the lighter. Reactants and products are each at their lowest found, and apart, from runs that aren't among those timed here. Free molecules and solids were relaxed in rev-vdW-DF2 too, in cells and meshes of their own, and each method has one cutoff for them and the slab. Atoms count as bonded within 1.22 times the sum of their covalent radii plus 0.1 Å, and hollows of different stacking aren't told apart.", "search": "The learned potential PET-MAD began 18 scans and 40 guesses with the bonds half made, and refined the lowest, which it also tried at 24 other places. Another learned potential climbed from 32 copies of the lowest tops. DFT tried 1 of the lowest paths, and a lower one may exist. Moves between sites and conformers are taken to be faster than the step. One calculator jumped between all these structures, which is the likely cause of any warning on its trajectory's energy.", "known_errors": ["Against 15 barriers of small molecules on Ru, Rh, Ir and NiAl, derived from measurements (three are those of functionals that match molecular beams, one of them RPBE), the mean absolute error was 0.41 eV (46% of the mean size) in rev-vdW-DF2, 0.50 (55%) in r²SCAN+rVV10, 0.35 (39%) in optB88-vdW and 0.16 (18%) in RPBE. On average rev-vdW-DF2 put the 7 from the gas 0.56 eV (77%) too low, the 5 splittings on the surface 0.29 eV (31%) too low and the 3 recombinations 0.28 eV (22%) too high. In rev-vdW-DF2, 29 differences between them of over 0.2 eV (0.87 on average) were 58% off, and 86% had the right sign. So rev-vdW-DF2 missed our pass mark (0.2 eV and 25%, with differences under 50% off and 85% right in sign). RPBE met it. Trends between faces are barely tested. No measured case had a halogen, a precursor or a large ligand, or was on Mo or a silicide.", "A random 162 steps were searched again on PET-MAD alone, about three times as hard and from another seed. In rev-vdW-DF2 its top was over 0.1 eV lower (about 14% of a typical barrier) in 24, and that much higher in 11. Only 10 of the lower ones were converged saddles that lead to the products, and those were at most 0.5 eV lower.", "As a test of the program alone, VASP made r²SCAN+rVV10 single points on the same structures for 1099 steps of smaller fragments without spin. Its barriers differed from our DFT code's by a mean 0.004 eV (0.6% of their mean size), and by at most 0.03."], "outcome": "The top is a saddle that was converged on DFT's forces, with a negative curvature along its mode. DFT relaxations from its two sides gave the structures before and after it. Those could stop at 0.05 eV/Å, so either may be a shelf and no true minimum.", "top_above_the_reactants_eV": {"rev-vdW-DF2": 1.09, "r²SCAN+rVV10": 1.19, "optB88-vdW": 1.13, "RPBE": 1.18, "range": "0.10 eV, 9% of their mean size (0.10 eV without RPBE)"}, "top_above_the_free_molecule_eV": {"rev-vdW-DF2": -0.47, "r²SCAN+rVV10": -0.62, "optB88-vdW": -0.45, "RPBE": 0.64, "range": "1.26 eV, 231% of their mean size (0.17 eV without RPBE)", "signs": "differ, but only by RPBE's"}, "reaction_energy_eV": {"rev-vdW-DF2": 0.33, "r²SCAN+rVV10": 0.28, "optB88-vdW": 0.39, "RPBE": 0.54, "range": "0.26 eV, 68% of their mean size (0.11 eV without RPBE)", "signs": "agree"}, "rates": {"about": "By transition-state theory, at kT/h over the highest in free energy of the top and the two sides, with no tunnelling, diffusion or count of equivalent paths. Where two fragments meet, a constant is per site, and is to be multiplied by both coverages. The adsorbate's atoms vibrate harmonically on a rigid slab, with imaginary modes and those under 50 cm⁻¹ raised to that, which understates the entropy of what is loosely bound.", "°C": [200, 300, 400], "forward": {"rev-vdW-DF2_zero_point_change_to_the_top_eV": -0.26, "rev-vdW-DF2_prefactor_over_the_top_at_300_°C_per_s": "8.2e+12", "log10_rate_constant_per_s": {"rev-vdW-DF2": [4.0, 5.6, 6.8], "r²SCAN+rVV10": [2.9, 4.8, 6.0], "optB88-vdW": [3.6, 5.3, 6.5], "RPBE": [3.0, 4.8, 6.1], "range": [1.1, 0.8, 0.8], "range_without_RPBE": [1.1, 0.8, 0.8]}}, "backward": {"rev-vdW-DF2_zero_point_change_to_the_top_eV": -0.06, "rev-vdW-DF2_prefactor_over_the_top_at_300_°C_per_s": "1.9e+13", "log10_rate_constant_per_s": {"rev-vdW-DF2": [5.8, 7.2, 8.1], "r²SCAN+rVV10": [4.2, 5.8, 7.0], "optB88-vdW": [6.0, 7.3, 8.3], "RPBE": [7.0, 8.1, 8.9], "range": [2.8, 2.3, 1.9], "range_without_RPBE": [1.8, 1.5, 1.3]}}, "from_the_gas": {"about": "Of an ideal gas that is trapped at every collision, and then either leaves or takes this step, on 15 sites a nm².", "collisions_per_site_and_s_at_10_Pa": [12000.0, 11000.0, 10000.0], "log10_chance_per_collision": {"rev-vdW-DF2": [0.0, 0.0, -0.1], "r²SCAN+rVV10": [0.0, 0.0, 0.0], "optB88-vdW": [0.0, 0.0, -0.2], "RPBE": [-9.7, -8.6, -7.9], "range": [9.7, 8.6, 7.9], "range_without_RPBE": [0.0, 0.0, 0.2]}}}, "in_rev-vdW-DF2": {"apart": {"HN(CH3)2*": "N to 1 Ir", "N(CH3)2*": "N to 2 Ir", "H*": "H to 1 Ir"}, "along_the_path": {"before": {"eV_against_the_top_on_the_structures_mesh": -1.08, "parting_N5–H6_Å": 1.03, "bonded": "N to 1 Ir"}, "top": {"eV_against_the_top_on_the_structures_mesh": 0.0, "parting_N5–H6_Å": 1.62, "bonded": "N to 1 Ir; H to 1 Ir"}, "after": {"eV_against_the_top_on_the_structures_mesh": -0.48, "parting_N5–H6_Å": 2.92, "bonded": "N to 1 Ir; H to 1 Ir"}}, "at_the_top": {"bonds_to_the_slab_Å": {"N5–Ir(s)": [2.04], "H6–Ir(s)": [1.71]}, "own_bonds_Å": {"C1–N5": 1.45, "N5–C7": 1.45}, "bader_charge_e": -0.02, "bader_charges_e": {"C1": 0.33, "N5": -0.9, "C7": 0.33}, "work_function_eV": {"clean": 5.75, "with_it": 4.87}, "d_band_centre_of_the_bonded_atoms_when_clean_eV": -2.13, "largest_move_of_a_slab_atom_Å": 0.15, "wavenumbers_cm-1": "889i 70 112 124 197 216 290 295 373 532 719 884 1013 1044 1062 1157 1168 1286 1370 1381 1387 1401 1403 1421 2826 2835 2897 2900 2965 2970", "structure_Å": "C1 0.00 0.00 2.91; H2 0.27 1.07 2.97; H3 -0.08 -0.42 3.93; H4 -0.99 -0.06 2.42; N5 0.98 -0.75 2.14; H6 0.22 -2.08 1.58; C7 2.12 -1.22 2.91; H8 2.90 -0.44 2.97; H9 2.57 -2.10 2.41; H10 1.80 -1.51 3.92; Ir(s) 1.19 -0.36 0.15; Ir(s) -0.21 -2.73 0.06"}}, "notes": ["No barrier was sought between the gas and its adsorbed state."], "run_times": ["a search for a fragment's poses with the learned potential PET-MAD (106 atoms): 794 s on 16 vCPUs (AMD EPYC).", "a search for a step's saddles with the learned potential PET-MAD (106 atoms): 725 s on 16 vCPUs (AMD EPYC).", "rev-vdW-DF2 search for a saddle and its ends in our DFT code, with the learned potential PET-MAD choosing the steps (106 atoms): 864 s on 16 vCPUs (AMD EPYC).", "rev-vdW-DF2 relaxation of a slab in our DFT code (96 atoms): 58 s on 16 vCPUs (AMD EPYC).", "rev-vdW-DF2 single point on a slab in our DFT code, with a search for lower electronic states, 3 runs (96 to 106 atoms): 30 to 766 s each on 16 vCPUs (AMD EPYC).", "r²SCAN+rVV10 single point on a slab in our DFT code, with a search for lower electronic states, 2 runs (96 to 106 atoms): 206 to 323 s each on 16 vCPUs (AMD EPYC).", "optB88-vdW single point on a slab in our DFT code, with a search for lower electronic states, 2 runs (96 to 106 atoms): 52 to 121 s each on 16 vCPUs (AMD EPYC).", "RPBE single point on a slab in our DFT code, with a search for lower electronic states, 2 runs (96 to 106 atoms): 39 to 101 s each on 16 vCPUs (AMD EPYC).", "searches for saddles and their ends with a learned potential, and not DFT (106 atoms): 18 s on one shared H100.", "rev-vdW-DF2 force constants of an adsorbate by finite differences in our DFT code, 2 runs (106 atoms): 1,024 to 1,172 s each on 16 vCPUs (AMD EPYC)."]}